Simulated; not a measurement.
{"formula": "IrAs2", "space_group": "P2_1/c", "property": "phonon spectrum", "method": {"name": "harmonic phonons by finite displacements in r²SCAN", "program": "The DFT code for the forces and phonopy 4.13 for the interpolation, with our own scripts for the force constants and sums", "known_error": "In our tests of r²SCAN on insulators without moments, the highest optical frequency at Γ, without any longitudinal shift, was typically 1.3% from the measured one (91 crystals) and the entropy at 298 K 1.2% (62), with nine in ten within about 6 and 4%, but one soft polar mode was 30% too low."}, "notes": ["The force constants are from frozen waves at 8 distinct wavevectors, on a superlattice that is at least 12 Å across.", "The LO–TO splitting is from Born charges and ε∞ found by perturbation theory with r²SCAN.", "The sums over the modes are given whether or not the crystal survives to each temperature, and leave out anharmonicity and thermal expansion.", "An instability between the calculated wavevectors could be missed, as could a weak one to a uniform strain.", "The Debye temperature is that of a Debye spectrum with the same mean frequency, and can lie far from the usual one, which rests on the sound waves.", "The dispersion's lines are in the reciprocal axes of the conventional cell, and run from Γ up to the wave that doubles the primitive cell. A point with * is interpolated, which is least sure for the lowest branches, and can make a real mode imaginary. At ζ = 0 the longitudinal modes have their shift for that direction.", "Wavevectors q are in the reciprocal axes of the conventional cell.", "The values leave out spin–orbit coupling."], "structure": {"cell": {"a": 6.09, "b": 6.097, "c": 6.189, "beta": 112.89}, "sites": [["Ir", "4e", 0.2275, 0.0004, 0.2085], ["As", "4e", 0.1616, 0.1291, 0.8161], ["As", "4e", 0.3456, 0.6256, 0.1265]], "relaxed_in": "r²SCAN", "starting_structure": "a measured one from the Crystallography Open Database"}, "values": {"has_imaginary_modes": false, "highest_frequency_cm-1": 318, "optical_frequencies_at_gamma_cm-1": [105, 107, 123, 123, 127, 135, 160, 171, 177, 184, 185, 188, 193, 194, 201, 203, 219, 223, 225, 232, 236, 237, 238, 245, 248, 260, 266, 267, 281, 286, 294, 296, 318], "frequencies_at_zone_boundary_cm-1": {"q = (1/2, 0, 0)": [68, 77, 83, 86, 131, 136, 140, 141, 142, 150, 154, 155, 176, 179, 180, 183, 203, 205, 211, 219, 222, 224, 234, 235, 241, 243, 250, 252, 268, 272, 280, 281, 283, 294, 300, 313], "q = (0, 0, 1/2)": [75, 75, 83, 83, 133, 133, 138, 138, 150, 150, 152, 152, 175, 175, 183, 183, 206, 206, 219, 219, 222, 222, 230, 230, 243, 243, 251, 251, 269, 269, 280, 280, 291, 291, 306, 306], "q = (0, 1/2, 0)": [75, 75, 90, 90, 124, 124, 136, 136, 145, 145, 150, 150, 176, 176, 188, 188, 196, 196, 209, 209, 228, 228, 232, 232, 237, 237, 260, 260, 271, 271, 277, 277, 292, 292, 307, 307], "q = (1/2, 0, 1/2)": [95, 95, 106, 106, 119, 119, 134, 134, 154, 154, 166, 166, 172, 172, 176, 176, 192, 192, 209, 209, 225, 225, 230, 230, 239, 239, 246, 246, 273, 273, 284, 284, 294, 294, 305, 305], "q = (1/2, 1/2, 1/2)": [99, 99, 106, 106, 137, 137, 141, 141, 151, 151, 156, 156, 165, 165, 180, 180, 190, 190, 205, 205, 221, 221, 238, 238, 240, 240, 252, 252, 274, 274, 283, 283, 300, 300, 301, 301], "q = (0, 1/2, 1/2)": [107, 107, 110, 110, 121, 121, 127, 127, 153, 153, 156, 156, 168, 168, 170, 170, 206, 206, 216, 216, 225, 225, 226, 226, 252, 252, 252, 252, 278, 278, 280, 280, 295, 295, 301, 301], "q = (1/2, 1/2, 0)": [107, 107, 117, 117, 119, 119, 125, 125, 154, 154, 156, 156, 162, 162, 173, 173, 203, 203, 216, 216, 224, 224, 233, 233, 243, 243, 258, 258, 276, 276, 277, 277, 294, 294, 305, 305]}, "dispersion_cm-1": {"(ζ, 0, 0)": {"ζ = 0": [0, 0, 0, 105, 107, 123, 123, 127, 135, 160, 171, 177, 184, 185, 188, 193, 197, 201, 203, 223, 225, 232, 234, 236, 237, 245, 248, 255, 260, 267, 268, 281, 286, 296, 296, 318], "ζ = 1/4*": [41, 43, 77, 102, 107, 122, 131, 134, 139, 155, 164, 169, 181, 184, 187, 188, 197, 202, 205, 222, 228, 228, 230, 235, 241, 242, 250, 253, 264, 270, 272, 282, 285, 295, 298, 316], "ζ = 1/2": [68, 77, 83, 86, 131, 136, 140, 141, 142, 150, 154, 155, 176, 179, 180, 183, 203, 205, 211, 219, 222, 224, 234, 235, 241, 243, 250, 252, 268, 272, 280, 281, 283, 294, 300, 313]}, "(0, ζ, 0)": {"ζ = 0": [0, 0, 0, 105, 107, 123, 123, 127, 138, 160, 171, 177, 185, 188, 190, 193, 194, 201, 204, 219, 223, 230, 232, 236, 237, 238, 248, 251, 260, 266, 267, 281, 286, 294, 302, 318], "ζ = 1/4*": [38, 49, 77, 107, 114, 118, 125, 129, 132, 157, 163, 167, 183, 184, 189, 192, 194, 197, 204, 216, 226, 231, 231, 231, 237, 238, 253, 256, 267, 269, 270, 284, 286, 293, 302, 315], "ζ = 1/2": [75, 75, 90, 90, 124, 124, 136, 136, 145, 145, 150, 150, 176, 176, 188, 188, 196, 196, 209, 209, 228, 228, 232, 232, 237, 237, 260, 260, 271, 271, 277, 277, 292, 292, 307, 307]}, "(0, 0, ζ)": {"ζ = 0": [0, 0, 0, 105, 107, 123, 123, 127, 135, 160, 171, 177, 184, 185, 188, 193, 198, 201, 203, 223, 225, 232, 236, 237, 238, 245, 248, 248, 260, 266, 267, 281, 286, 296, 299, 318], "ζ = 1/4*": [42, 45, 78, 97, 108, 126, 129, 133, 139, 156, 165, 168, 181, 182, 187, 187, 200, 201, 210, 225, 226, 228, 228, 235, 242, 245, 249, 249, 264, 269, 272, 284, 285, 295, 301, 314], "ζ = 1/2": [75, 75, 83, 83, 133, 133, 138, 138, 150, 150, 152, 152, 175, 175, 183, 183, 206, 206, 219, 219, 222, 222, 230, 230, 243, 243, 251, 251, 269, 269, 280, 280, 291, 291, 306, 306]}}, "density_of_states": {"bin_width_cm-1": 20, "percent_of_modes": [0, 0, 1, 2, 4, 7, 9, 9, 10, 7, 7, 14, 9, 8, 9, 5]}, "mean_frequency_cm-1": 201, "mean_frequency_by_element_cm-1": {"Ir": 158, "As": 222}, "debye_temperature_of_the_mean_frequency_K": 385, "widest_gap_cm-1": 0, "zero_point_energy_meV_per_atom": 37.3, "vibrational_free_energy_meV_per_atom": {"50 K": 37, "100 K": 35, "200 K": 20, "298 K": -4, "600 K": -122, "1000 K": -337}, "vibrational_entropy_J_per_K_mol_atoms": {"50 K": 1.6, "100 K": 7.6, "200 K": 19.7, "298 K": 28.4, "600 K": 45.1, "1000 K": 57.7}, "isochoric_heat_capacity_J_per_K_mol_atoms": {"50 K": 4.4, "100 K": 13.3, "200 K": 20.8, "298 K": 22.9, "600 K": 24.4, "1000 K": 24.8}, "isochoric_specific_heat_at_298_K_J_per_g_K": 0.201, "mean_on_site_force_constant_N_per_m": {"Ir": 318, "As": 233}, "rms_displacement_along_one_axis_at_298_K_Å": {"Ir": 0.05, "As": 0.057}, "rms_displacement_along_one_axis_at_0_K_Å": {"Ir": 0.025, "As": 0.034}, "rms_displacement_by_axis_at_298_K_Å": {"Ir": {"a": 0.051, "b": 0.049, "c": 0.049}, "As": {"a": 0.058, "b": 0.056, "c": 0.057}}}, "ground_state": {"method": "r²SCAN", "program": "dft", "energy_above_hull_meV_per_atom": 0, "magnetic_order": "none"}, "notes_on_the_results": {"notes": ["The optical frequencies at Γ are without the shift of the longitudinal modes, which takes none above the highest.", "The zone's boundary is listed only where a wave doubles the cell. The softest mode there has 57% of its kinetic energy on Ir and 43% on As, and moves the atoms mostly along c.", "The spectrum has no gap wider than 6 cm⁻¹.", "The remaining notes are on the crystal's structure and ground state.", "At its size, the gap in r²SCAN is typically 20 to 40% too narrow, by our tests, and can be under half the real one."]}, "run_times": {"this_property": ["r²SCAN single point, 82 runs: from 16 s (12 atoms, 256 k-points) to 2.4 min (24 atoms, 128 k-points) on 16 vCPUs, summing to 90 min.", "r²SCAN DFPT permittivity and Born charges with their ground state (12 atoms, 5×5×5 k-mesh, 8×8×8 k-mesh for the density and further k-points of its own for the field's response): 3.7 min on 16 vCPUs (AMD EPYC).", "phonopy, phonon spectrum and thermal properties from given force constants (12 atoms): 3 s on 4 vCPUs (AMD EPYC).", "phonopy, phonon density of states from given force constants (12 atoms): 2 s on 4 vCPUs (AMD EPYC).", "phonopy, phonon dispersion from given force constants (12 atoms): 2 s on 4 vCPUs (AMD EPYC).", "Together these used 25 vCPU-hours."]}}